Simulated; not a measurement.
{"formula": "Sc2Cu2In", "space_group": "P4/mbm", "property": "phonon spectrum", "method": {"name": "harmonic phonons by finite displacements in r²SCAN", "program": "Our DFT code for the forces and phonopy 4.13 for the interpolation, with our own scripts for the force constants and sums", "known_error": "In our tests of r²SCAN, 11 of 136 crystals with a measured structure had an imaginary mode, and in 7 crystals whose lowest mode was at 20i to 73i cm⁻¹, VASP's lay within 9 cm⁻¹ of it."}, "notes": ["The force constants are from frozen waves at 7 distinct wavevectors, on a superlattice that is at least 13 Å across. The softest waves were calculated again with more k-points.", "The electrons are smeared by 0.15 eV, which weakens any anomaly that comes from the Fermi surface.", "The zone's boundary is listed only where a wave doubles the cell.", "In a metal an imaginary mode can depend on the functional: in our test on a compound without moments, one of about 70i cm⁻¹ in r²SCAN was a real 75 in PBEsol.", "The k-points can move a metal's low modes far: in our tests a denser mesh raised one by half in one metal, and made a large imaginary one real in another.", "The dispersion's lines are in the reciprocal axes of the conventional cell, and run from Γ up to the wave that doubles the primitive cell. A point with * is interpolated, which is least sure for the lowest branches, and can make a real mode imaginary.", "A negative frequency is an imaginary one."], "caution": "Some of these results are doubtful; see the notes after them.", "values": {"has_imaginary_modes": true, "most_imaginary_frequency_cm-1": -42, "most_imaginary_at": "Z", "highest_frequency_cm-1": 246, "optical_frequencies_at_gamma_cm-1": [87, 95, 95, 103, 113, 119, 130, 130, 131, 135, 135, 142, 154, 154, 189, 190, 190, 193, 199, 200, 201, 201, 218, 219, 221, 221, 245], "frequencies_at_zone_boundary_cm-1": {"Z": [-42, 62, 69, 69, 75, 110, 110, 113, 113, 115, 127, 127, 142, 147, 147, 154, 164, 167, 167, 170, 192, 199, 203, 203, 220, 228, 230, 244, 244, 246], "R": [36, 36, 68, 68, 85, 85, 108, 108, 113, 113, 126, 126, 139, 139, 151, 151, 174, 174, 177, 177, 186, 186, 199, 199, 225, 225, 238, 238, 245, 245], "A": [36, 36, 66, 66, 82, 82, 108, 108, 114, 114, 119, 119, 143, 143, 154, 154, 163, 163, 174, 174, 180, 180, 200, 200, 224, 224, 234, 234, 245, 245], "X": [64, 64, 68, 68, 99, 99, 105, 105, 116, 116, 121, 121, 131, 131, 141, 141, 183, 183, 185, 185, 195, 195, 203, 203, 210, 210, 220, 220, 237, 237], "M": [79, 79, 80, 80, 83, 83, 103, 103, 112, 112, 130, 130, 132, 132, 145, 145, 169, 169, 186, 186, 191, 191, 205, 205, 208, 208, 221, 221, 234, 234]}, "dispersion_cm-1": {"(ζ, 0, 0)": {"ζ = 0": [0, 0, 0, 87, 95, 95, 103, 113, 119, 130, 130, 131, 135, 135, 142, 153, 153, 189, 190, 190, 193, 199, 200, 201, 201, 218, 219, 221, 221, 245], "ζ = 1/4*": [34, 37, 57, 84, 86, 98, 103, 116, 117, 118, 124, 128, 135, 137, 142, 142, 167, 184, 189, 195, 195, 196, 199, 200, 203, 217, 217, 221, 228, 243], "ζ = 1/2": [64, 64, 68, 68, 99, 99, 105, 105, 116, 116, 121, 121, 131, 131, 141, 141, 183, 183, 185, 185, 195, 195, 203, 203, 210, 210, 220, 220, 237, 237]}, "(ζ, ζ, 0)": {"ζ = 0": [0, 0, 0, 87, 95, 95, 103, 113, 119, 130, 130, 131, 135, 135, 142, 153, 153, 189, 190, 190, 193, 199, 200, 201, 201, 218, 219, 221, 221, 245], "ζ = 1/4*": [43, 51, 78, 83, 86, 92, 103, 110, 111, 121, 124, 129, 130, 132, 142, 149, 165, 185, 190, 190, 191, 195, 201, 201, 205, 215, 218, 221, 231, 241], "ζ = 1/2": [79, 79, 80, 80, 83, 83, 103, 103, 112, 112, 130, 130, 132, 132, 145, 145, 169, 169, 186, 186, 191, 191, 205, 205, 208, 208, 221, 221, 234, 234]}, "(0, 0, ζ)": {"ζ = 0": [0, 0, 0, 87, 95, 95, 103, 113, 119, 130, 130, 131, 135, 135, 142, 153, 153, 189, 190, 190, 193, 199, 200, 201, 201, 218, 219, 221, 221, 245], "ζ = 1/4*": [72, 72, 83, 85, 97, 97, 99, 109, 109, 112, 127, 134, 135, 135, 141, 141, 165, 167, 181, 185, 185, 197, 208, 208, 221, 224, 225, 225, 234, 237], "ζ = 1/2": [-42, 62, 69, 69, 75, 110, 110, 113, 113, 115, 127, 127, 142, 147, 147, 154, 164, 167, 167, 170, 192, 199, 203, 203, 220, 228, 230, 244, 244, 246]}}, "density_of_states": {"bin_width_cm-1": 20, "percent_of_modes": [0, 1, 3, 7, 9, 13, 16, 5, 9, 11, 11, 13, 3], "percent_imaginary": 0.2}, "mean_frequency_cm-1": null, "zero_point_energy_meV_per_atom": null, "vibrational_entropy_J_per_K_mol_atoms": null, "isochoric_heat_capacity_J_per_K_mol_atoms": null}, "structure": {"cell": {"a": 7.209, "c": 3.444}, "sites": [["Sc", "4g", 0.1681, 0.6681, 0], ["Cu", "4h", 0.377, 0.877, 0.5], ["In", "2b", 0, 0, 0.5]], "relaxed_in": "r²SCAN", "starting_structure": "a calculated one from the Materials Project"}, "ground_state": {"method": "r²SCAN", "program": "our DFT code", "energy_above_hull_meV_per_atom": 0, "magnetic_order": "none"}, "notes_on_the_results": {"notes": ["There are imaginary modes at 1 of the 7 wavevectors that were calculated. The lowest calculated mode is 42i cm⁻¹ at Z. It has 80% of its kinetic energy on Cu and 20% on Sc, and moves the atoms mostly along c. Cu moves furthest. So the crystal, as calculated, would distort at 0 K, unless zero-point motion prevents it. Heat can make such a structure stable, which harmonic phonons can't show.", "The sums over the modes don't count as values, since they need every mode to be real. With every imaginary mode, which is 0.2% of all, taken as a real one of the same size, the sums over the zone give a mean frequency of 152 cm⁻¹, a zero-point energy of 28.3 meV per atom, and at 298 K an entropy of 35.3 and a heat capacity of 23.7 J/(K·mol of atoms)."]}, "run_times": {"this_property": ["Our DFT code, r²SCAN single point (10 atoms, 512 k-points): 26 s on 4 vCPUs (AMD EPYC).", "Our DFT code, r²SCAN single point, 37 runs: from 17 s (10 atoms, 1,536 k-points) to 3.5 min (20 atoms, 768 k-points) on 16 vCPUs (AMD EPYC), summing to 60 min.", "phonopy, phonon spectrum and thermal properties from given force constants (10 atoms): 2 s on 4 vCPUs (AMD EPYC).", "phonopy, phonon density of states from given force constants (10 atoms): 2 s on 4 vCPUs (AMD EPYC).", "phonopy, phonon dispersion from given force constants (10 atoms): 2 s on 4 vCPUs (AMD EPYC).", "Together these used 16 vCPU-hours."]}}